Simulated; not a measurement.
{"formula": "SrWO4", "space_group": "I4_1/a", "property": "phonon spectrum", "method": {"name": "harmonic phonons by finite displacements in r²SCAN", "program": "The DFT code for the forces and phonopy 4.13 for the interpolation, with our own scripts for the force constants and sums", "known_error": "In our tests of r²SCAN on insulators without moments, the highest optical frequency at Γ, without any longitudinal shift, was typically 1.3% from the measured one (91 crystals) and the entropy at 298 K 1.2% (62), with nine in ten within about 6 and 4%, but one soft polar mode was 30% too low."}, "notes": ["The force constants are from frozen waves at 4 distinct wavevectors, on a superlattice that is at least 10 Å across.", "The LO–TO splitting is from Born charges and ε∞ found by perturbation theory with r²SCAN.", "The sums over the modes are given whether or not the crystal survives to each temperature, and leave out anharmonicity and thermal expansion.", "An instability between the calculated wavevectors could be missed, as could a weak one to a uniform strain.", "The Debye temperature is that of a Debye spectrum with the same mean frequency, and can lie far from the usual one, which rests on the sound waves.", "The dispersion's lines are in the reciprocal axes of the conventional cell, and run from Γ up to the wave that doubles the primitive cell. A point with * is interpolated, which is least sure for the lowest branches, and can make a real mode imaginary. At ζ = 0 the longitudinal modes have their shift for that direction.", "Wavevectors q are in the reciprocal axes of the conventional cell.", "The values leave out spin–orbit coupling.", "The remaining notes are on the crystal's structure and ground state.", "In a wide-gap oxide of Ti, V, Nb, Ta, Mo or W, the gap in r²SCAN is typically 0 to 15% below the measured edge of absorption, by our tests."], "values": {"has_imaginary_modes": false, "highest_frequency_cm-1": 937, "optical_frequencies_at_gamma_cm-1": [75, 103, 103, 133, 133, 134, 134, 142, 153, 153, 164, 195, 240, 240, 241, 252, 306, 306, 334, 335, 374, 380, 380, 408, 412, 800, 802, 802, 808, 808, 840, 931, 933], "frequencies_at_zone_boundary_cm-1": {"q = (0, 0, 1)": [54, 54, 76, 76, 80, 80, 118, 118, 152, 152, 152, 152, 175, 175, 193, 193, 201, 201, 324, 324, 337, 337, 357, 357, 381, 381, 406, 406, 794, 794, 816, 816, 870, 870, 933, 933], "q = (1/2, 0, 1/2)": [58, 69, 78, 92, 99, 99, 121, 125, 128, 138, 150, 158, 180, 190, 191, 207, 219, 244, 277, 318, 325, 348, 348, 366, 381, 388, 393, 397, 796, 799, 810, 816, 832, 895, 931, 934], "q = (1/2, 1/2, 0)": [67, 67, 84, 84, 95, 95, 113, 113, 136, 136, 160, 160, 184, 184, 196, 196, 232, 232, 298, 298, 336, 336, 369, 369, 374, 374, 394, 394, 804, 804, 819, 819, 852, 852, 934, 934]}, "dispersion_cm-1": {"(ζ, 0, 0)": {"ζ = 0": [0, 0, 0, 75, 103, 103, 133, 133, 134, 142, 145, 153, 164, 189, 195, 240, 240, 241, 252, 306, 334, 335, 338, 374, 380, 380, 408, 412, 800, 802, 802, 808, 840, 904, 931, 933], "ζ = 1/2*": [62, 66, 78, 92, 98, 105, 108, 121, 139, 142, 150, 153, 186, 192, 196, 202, 215, 229, 299, 313, 317, 351, 352, 367, 378, 384, 392, 399, 796, 802, 807, 817, 833, 895, 930, 935], "ζ = 1": [54, 54, 76, 76, 80, 80, 118, 118, 152, 152, 152, 152, 175, 175, 193, 193, 201, 201, 324, 324, 337, 337, 357, 357, 381, 381, 406, 406, 794, 794, 816, 816, 870, 870, 933, 933]}, "(ζ, ζ, 0)": {"ζ = 0": [0, 0, 0, 75, 103, 103, 133, 133, 134, 142, 145, 153, 164, 189, 195, 240, 240, 241, 252, 306, 334, 335, 338, 374, 380, 380, 408, 412, 800, 802, 802, 808, 840, 904, 931, 933], "ζ = 1/4*": [43, 49, 79, 85, 99, 102, 115, 126, 130, 145, 152, 160, 169, 196, 205, 208, 226, 246, 274, 308, 313, 348, 365, 365, 369, 380, 394, 410, 800, 807, 810, 814, 828, 891, 930, 935], "ζ = 1/2": [67, 67, 84, 84, 95, 95, 113, 113, 136, 136, 160, 160, 184, 184, 196, 196, 232, 232, 298, 298, 336, 336, 369, 369, 374, 374, 394, 394, 804, 804, 819, 819, 852, 852, 934, 934]}, "(0, 0, ζ)": {"ζ = 0": [0, 0, 0, 75, 103, 103, 133, 133, 134, 134, 153, 153, 156, 164, 195, 240, 240, 241, 300, 306, 306, 334, 335, 374, 380, 380, 412, 418, 802, 802, 808, 808, 840, 896, 931, 933], "ζ = 1/2*": [33, 33, 51, 81, 91, 91, 123, 123, 145, 145, 151, 160, 161, 161, 192, 219, 219, 227, 313, 316, 316, 343, 345, 364, 380, 380, 409, 413, 797, 797, 813, 813, 850, 888, 932, 933], "ζ = 1": [54, 54, 76, 76, 80, 80, 118, 118, 152, 152, 152, 152, 175, 175, 193, 193, 201, 201, 324, 324, 337, 337, 357, 357, 381, 381, 406, 406, 794, 794, 816, 816, 870, 870, 933, 933]}}, "density_of_states": {"bin_width_cm-1": 50, "percent_of_modes": [1, 13, 13, 13, 8, 2, 9, 15, 2, 0, 0, 0, 0, 0, 0, 3, 10, 3, 6]}, "mean_frequency_cm-1": 358, "mean_frequency_by_element_cm-1": {"Sr": 138, "W": 193, "O": 454}, "debye_temperature_of_the_mean_frequency_K": 686, "widest_gap_cm-1": 375, "branch_groups": [{"branches": 28, "range_cm-1": [0, 418], "kinetic_energy_percent": {"O": 60, "Sr": 21, "W": 19}}, {"branches": 6, "range_cm-1": [793, 904], "kinetic_energy_percent": {"O": 88, "W": 12}}, {"branches": 2, "range_cm-1": [929, 937], "kinetic_energy_percent": {"O": 100}}], "zero_point_energy_meV_per_atom": 66.5, "vibrational_free_energy_meV_per_atom": {"50 K": 66, "100 K": 64, "200 K": 51, "298 K": 31, "600 K": -67, "1000 K": -252}, "vibrational_entropy_J_per_K_mol_atoms": {"50 K": 2.3, "100 K": 7.3, "200 K": 16.3, "298 K": 23.3, "600 K": 38.1, "1000 K": 50.1}, "isochoric_heat_capacity_J_per_K_mol_atoms": {"50 K": 4.6, "100 K": 10.1, "200 K": 16.0, "298 K": 19.0, "600 K": 22.8, "1000 K": 24.1}, "isochoric_specific_heat_at_298_K_J_per_g_K": 0.34, "mean_on_site_force_constant_N_per_m": {"Sr": 110, "W": 1024, "O": 268}, "rms_displacement_along_one_axis_at_298_K_Å": {"Sr": 0.085, "W": 0.079, "O": 0.103}, "rms_displacement_along_one_axis_at_0_K_Å": {"Sr": 0.04, "W": 0.031, "O": 0.061}, "rms_displacement_by_axis_at_298_K_Å": {"Sr": {"c": 0.082, "perpendicular to c": 0.087}, "W": {"c": 0.088, "perpendicular to c": 0.074}, "O": {"c": 0.104, "perpendicular to c": 0.102}}}, "measured": ["The measured highest Raman-active phonon that isn't an LO mode is 921 cm⁻¹, by Raman scattering, on a single crystal (Frank et al., Crystals, 2019).", "A measured frequency includes anharmonicity, which a harmonic one leaves out, and a mode that the measurement doesn't see can lie higher.", "Measured: heat capacity 125.5 J/(mol K) (298 K).", "Measured: highest zone-centre phonon 921 cm⁻¹ (room-temperature Raman scattering).", "Measured: standard entropy 138 J/(mol K) (tetragonal, 298 K).", "Measured: standard entropy 138 J/(mol K) (tetragonal)."], "structure": {"origin_choice": 2, "cell": {"a": 5.431, "c": 11.936}, "sites": [["Sr", "4a", 0, 0.25, 0.125], ["W", "4b", 0, 0.25, 0.625], ["O", "16f", 0.1411, 0.015, 0.7076]], "relaxed_in": "r²SCAN", "starting_structure": "a calculated one from the Materials Project"}, "ground_state": {"method": "r²SCAN", "program": "dft", "energy_above_hull_meV_per_atom": 0, "magnetic_order": "none"}, "notes_on_the_results": {"notes": ["The optical frequencies at Γ are without the shift of the longitudinal modes, which takes none above the highest.", "The zone's boundary is listed only where a wave doubles the cell. The softest mode there has 61% of its kinetic energy on W, 20% on Sr and 19% on O, and moves the atoms mostly perpendicular to c."]}, "run_times": {"this_property": ["r²SCAN single point, 11 runs (12 atoms, 72 k-points): 6 to 37 s each on 4 vCPUs, summing to 3.0 min.", "r²SCAN single point, 32 runs (24 atoms, 36 k-points): 8 to 25 s each on 16 vCPUs, summing to 6.2 min.", "r²SCAN DFPT permittivity and Born charges with their ground state (12 atoms, 75 k-points): 42 s on 16 vCPUs (Intel Xeon).", "phonopy, phonon spectrum and thermal properties from given force constants (12 atoms): 5 s on 4 vCPUs (AMD EPYC).", "phonopy, phonon density of states from given force constants (12 atoms): 3 s on 4 vCPUs (AMD EPYC).", "phonopy, phonon dispersion from given force constants (12 atoms): 1 s on 4 vCPUs (AMD EPYC).", "Together these used 2.0 vCPU-hours."]}}